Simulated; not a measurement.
{"formula": "BaRu4Sb12", "space_group": "Im-3", "property": "Mössbauer parameters", "of": {"nucleus": "121Sb"}, "method": {"name": "r²SCAN", "program": "dft", "known_error": "In our tests its isomer shifts missed 16 measured ones by 0.5 mm/s on average, and its quadrupole couplings missed 83 measured ones of various elements, three of them Sb's, by 10% in the median."}, "notes": ["The parameters are for atoms at rest. Velocities are for the γ ray of 37.13 keV. The coupling is eQVzz, for the ground level's tabulated quadrupole moment Q of −543 mb (Stone, IAEA, INDC(NDS)-0833, 2021).", "The isomer shift is against InSb, from the density at the nucleus by a straight line that is fitted to the measured shifts of 16 sites. In our tests that line put InSb itself at +0.47 mm/s, and not at zero. How well it ranks similar crystals hasn't been tested.", "Spin–orbit coupling is left out, which can move the gradients at and beside Sb. In our tests it moved some heavy elements' by next to nothing, and Bi's in Bi₂Se₃ by over half."], "structure": {"cell": {"a": 9.378}, "sites": [["Ba", "2a", 0, 0, 0], ["Ru", "8c", 0.25, 0.25, 0.25], ["Sb", "24g", 0, 0.1596, 0.3444]], "relaxed_in": "r²SCAN", "starting_structure": "a calculated one from the Materials Project"}, "values": {"sites": {"Sb": {"isomer_shift_mm_per_s": -0.35, "quadrupole_coupling_mm_per_s": 7.94, "Vzz_1e21_V_per_m2": -18.1, "asymmetry": 0.58, "Vzz_axis": "along ⟨100⟩"}}}, "ground_state": {"method": "r²SCAN", "program": "dft", "energy_above_hull_meV_per_atom": 0, "magnetic_order": "none"}, "notes_on_the_results": {"notes": ["By Löwdin's projections, Sb's valence shell holds 1.64 s and 3.23 p electrons, of which the p orbital along the axis of Vzz holds 1.17 electrons, and the two across it 1.03 each on average. These counts move charge from anions to cations, so they compare only between sites with like neighbours, and to about 0.03 electron. In our tests an imbalance of under 0.2 electron followed the gradient poorly. In a few test crystals an s electron was worth about −19 mm/s of shift, and a p electron +1.", "The remaining notes are on the crystal's structure and ground state.", "The ground state's Fermi level lies about 1.1 eV below a gap of about 0.5 eV, with 2 holes between them for every 17 atoms."]}, "run_times": {"this_property": ["r²SCAN single point with electric field gradients (17 atoms, 8×8×8 k-mesh): 12 s on 16 vCPUs (AMD EPYC).", "r²SCAN single point with electric field gradients (17 atoms, 6×6×6 k-mesh): 19 s on 4 vCPUs (AMD EPYC).", "r²SCAN single point (17 atoms, 6×6×6 k-mesh): 35 s on 4 vCPUs (AMD EPYC).", "Together these used 6.8 vCPU-minutes."]}}